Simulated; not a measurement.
{"series": "CH3CNC*, on the clean faces of conductors", "what_changes": "the face", "about": "These values are gathered from the members' own records, and the series may have further members that aren't given here. A pair of members is compared in the methods that have both. The methods disagree on it if two put it in opposite orders, each by more than any stated margin, and it's otherwise too close to tell if one is within that margin. Signs are counted likewise. A percentage is null where the mean size is within the margin. Agreement between methods doesn't show that they're right.", "quantities": [{"quantity": "the energy of 3 CH4(g) + NH3(g) → CH3CNC* + 6 H2(g), in eV", "methods_and_checks": ["Plane-wave PAW DFT. rev-vdW-DF2 made the structures and vibrations, from starts that learned potentials proposed, and r²SCAN+rVV10, optB88-vdW and RPBE are single points on those structures. optB88-vdW is close kin to rev-vdW-DF2, so their agreement shows little, and RPBE has no dispersion, so it binds large fragments too weakly. A star marks what is adsorbed. Each fragment is alone in its cell on a clean face, where a film that grows is crowded and rough. Energies are electronic, with no zero-point energy unless they say so. Against 9 binding energies of H, O and small molecules on Ru, Rh and Ir, derived from measurements, the mean absolute error was 0.33 eV (29% of the mean size) in rev-vdW-DF2, 0.49 (43%) in r²SCAN+rVV10, 0.33 (29%) in optB88-vdW and 0.29 (25%) in RPBE. In rev-vdW-DF2, all of them were too strong. RPBE's error is mostly that of NH₃ and two alkanes, which it binds too weakly or not at all. In rev-vdW-DF2, 7 differences between them of over 0.2 eV (0.61 on average) were 25% off, and 100% had the right sign. So rev-vdW-DF2 missed our pass mark (0.2 eV and 25%, with differences under 50% off and 85% right in sign). Trends between faces are barely tested. No measured case had a halogen, a precursor or a large ligand, or was on Mo or a compound."], "members": [{"member": "Rh(111)", "rev-vdW-DF2": 3.75, "r²SCAN+rVV10": 4.11, "optB88-vdW": 3.75, "RPBE": 4.99}, {"member": "Ru(0001)", "rev-vdW-DF2": 3.35, "r²SCAN+rVV10": 3.67, "optB88-vdW": 3.44, "RPBE": 4.81}, {"member": "Ru(10-15)", "rev-vdW-DF2": 2.69, "r²SCAN+rVV10": 3.04, "optB88-vdW": 2.73, "RPBE": 4.02}, {"member": "δ-Ni₂Si(100)", "rev-vdW-DF2": 4.36, "r²SCAN+rVV10": 4.69, "optB88-vdW": 4.42, "RPBE": 5.61}], "agreement": {"margin": 0.05, "all methods but RPBE": {"on_each_member's_sign": {"agree": 4, "disagree": 0}, "on_each_pair's_order": {"agree": 6, "disagree": 0}}, "all methods": {"on_each_member's_sign": {"agree": 4, "disagree": 0}, "on_each_pair's_order": {"agree": 6, "disagree": 0}}, "r²SCAN+rVV10 against rev-vdW-DF2": {"on_each_member's_sign": {"agree": 4, "disagree": 0}, "on_each_pair's_order": {"agree": 6, "disagree": 0}, "mean_difference": 0.34, "mean_absolute_difference_as_percent_of_the_mean_size": 9.6, "mean_absolute_difference_in_changes_between_members_as_percent_of_their_mean_size": 2.6}, "optB88-vdW against rev-vdW-DF2": {"on_each_member's_sign": {"agree": 4, "disagree": 0}, "on_each_pair's_order": {"agree": 6, "disagree": 0}, "mean_difference": 0.0475, "mean_absolute_difference_as_percent_of_the_mean_size": 1.3, "mean_absolute_difference_in_changes_between_members_as_percent_of_their_mean_size": 5.4}, "RPBE against rev-vdW-DF2": {"on_each_member's_sign": {"agree": 4, "disagree": 0}, "on_each_pair's_order": {"agree": 6, "disagree": 0}, "mean_difference": 1.32, "mean_absolute_difference_as_percent_of_the_mean_size": 37.3, "mean_absolute_difference_in_changes_between_members_as_percent_of_their_mean_size": 13.7}}}]}